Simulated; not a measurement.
{"formula": "Cs4OsO6", "space_group": "R-3c", "property": "band gap", "method": {"name": "HSE06, without phonons or spin–orbit coupling, but for the values that name the coupling", "program": "dft", "known_error": "In our tests on 13 compounds of Ru, Rh or Os without moments, to which it gave under 2.3 eV, HSE06's gap was always wider than the measured one, by 0.35 eV on average."}, "notes": ["The change that spin–orbit coupling makes to the gap is from HSE06 made self-consistent with it."], "structure": {"cell": {"a": 10.968, "c": 14.227}, "sites": [["Cs", "6a", 0, 0, 0.25], ["Cs", "18e", 0.3603, 0, 0.25], ["Os", "6b", 0, 0, 0], ["O", "36f", 0.0116, 0.144, 0.4244]], "relaxed_in": "r²SCAN", "starting_structure": "a calculated one from the Alexandria database"}, "values": {"band_gap_eV": 2.79, "gap_type": "direct", "valence_top_at": "Γ", "conduction_bottom_at": "Γ", "least_direct_gap_eV": 2.79, "band_gap_with_spin_orbit_eV": 2.6, "least_direct_gap_with_spin_orbit_eV": 2.6}, "ground_state": {"method": "r²SCAN", "program": "dft", "energy_above_hull_meV_per_atom": 0, "band_gap_eV": 1.9, "band_gap_with_spin_orbit_eV": 1.73, "magnetic_order": "none"}, "run_times": {"this_property": ["HSE06 single point with band energies (22 atoms, 3×3×3 k-mesh, bands at 3 k-points): 26 s on 16 vCPUs (AMD EPYC).", "HSE06 single point (22 atoms, 3×3×3 k-mesh): 18 s on 16 vCPUs (Intel Xeon).", "HSE06+SOC single point (22 atoms, 3×3×3 k-mesh): 3.0 min on 32 vCPUs (Intel Xeon).", "Together these used 1.8 vCPU-hours."]}}